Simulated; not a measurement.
{"formula": "Y5AlS4", "space_group": "I4/m", "property": "optical response and colour of a metal", "method": {"name": "r²SCAN", "program": "dft", "known_error": "In our tests on 21 metals, its reflectance near 633 nm missed the measured one by 4 percentage points in the median, but by 19 to 28 in copper, TiN and AuAl₂, and in an earlier test by 38 in VN."}, "notes": ["The spectrum is that of independent particles, without local fields or spin–orbit coupling. The free electrons' damping isn't calculated, but taken as 0.1 eV. The transitions between bands are smeared by 0.1 eV, and their lifetimes, which would smooth peaks and dips, are left out.", "A reflectance is a flat surface's at normal incidence, and the colour is that of its mirror reflection in daylight. They and ε are means over polarisations. The film is free-standing and has that mean ε, and the sunlight is AM1.5G. The sphere is far smaller than the wavelength, and a value for a range is a mean over photon energy.", "The lowest plasmon is taken as the first energy at which ε₁ rises through zero with an ε₂ under 2, or under 5 if that zero is sharp. The strongest peak of energy loss can lie far higher. Over 8 eV ε₁ often grazes zero, so the plasmon can be many eV wide, and another zero could have counted. Its energy hasn't been tested against measurement."], "values": {"unscreened_plasma_energy_of_free_electrons_eV": 3.72, "least_unscreened_plasma_energy_over_polarisations_eV": 3.43, "polarisation_of_plasmon_and_onset": "along c", "lowest_plasmon_eV": 14.97, "interband_onset_eV": null, "reflectance_percent": {"450 nm": 34, "550 nm": 38, "633 nm": 44, "650 nm": 46}, "permittivity_at_633_nm": {"ε1": -1.2, "ε2": 9.6}, "interband_ε2": {"0.5 eV": 33, "0.75 eV": 22, "1 eV": 13, "1.25 eV": 13, "1.5 eV": 13, "2 eV": 9.2, "3 eV": 6.9, "5 eV": 4.7}, "plasmonic_quality_−ε1/ε2_at_633_nm": 0.13, "colour_CIELAB": {"L*": 69, "a*": 3, "b*": 6, "C*": 7}, "sunlight_absorbed_by_an_opaque_piece_percent": 52, "daylight_through_a_10_nm_film_percent": 46, "width_of_hyperbolic_range_eV": 0.0, "absorption_of_a_small_sphere_in_water_um2_per_um3": {"400 to 700 nm": 26, "700 to 1350 nm": 10}, "mean_interband_ε2_from_800_to_2500_nm": 17}, "structure": {"cell": {"a": 8.93, "c": 5.628}, "sites": [["Y", "2a", 0, 0, 0], ["Y", "8h", 0.1968, 0.399, 0], ["Al", "2b", 0, 0, 0.5], ["S", "8h", 0.1003, 0.697, 0]], "relaxed_in": "r²SCAN", "starting_structure": "a calculated one from the Alexandria database"}, "ground_state": {"method": "r²SCAN", "program": "dft", "energy_above_hull_meV_per_atom": 34, "magnetic_order": "none"}, "notes_on_the_results": {"notes": ["The free electrons' plasma energy is 3.72 eV (3.4 across c and 4.2 along c). The plasmon is given for light polarised along c, where the crystal conducts best. That polarisation's ε₁ first rises through zero at 1.13 eV, but with an ε₂ of 13 that is too damped to count as a plasmon. The lowest zero that is sharp, or has little loss, is the plasmon at 14.97 eV.", "For light polarised along c, the ε₂ of the transitions between bands is already over 1 at 0.3 eV, the lowest energy that is looked at, so no onset is given. A clear window, in which it stays under 1 just above the plasmon, is looked for only where the plasmon lies under 5 eV.", "Between 0.5 and 5 eV, a small sphere of it in water absorbs with its most prominent peak at 3.51 eV, where its cross-section for each volume is 47 μm² per μm³ and ε is 0.26 + 5.1i for the polarisation that absorbs most. The sphere's plasmon needs ε₁ near −3.5 and a small ε₂.", "From 2.19 eV to 2.60 eV, ε₁ is negative for one polarisation and positive for another, and that is the widest of several such stretches. But to count as hyperbolic it has to be larger in size than ε₂ in both, and no such range is 0.05 eV wide. Within that stretch it comes nearest at 2.44 eV, where ε is 1.1 + 7.7i across c and −0.37 + 7.5i along c."]}, "run_times": {"this_property": ["r²SCAN single point with independent-particle optics (10 atoms, 256 k-points, 128-point k-mesh for the optics, 133 bands, k·p interpolation between the k-points): 94 s on 4 vCPUs (AMD EPYC)."]}}